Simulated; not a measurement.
{"formula": "Sr3W2O9", "space_group": "C2/c", "property": "point defect", "of": {"defect": "Nb on W's site"}, "method": {"name": "HSE06 supercell at one k-point, with the atoms held where r²SCAN left them after a search in PBEsol, and corrected for its size", "program": "VASP 6.6.1, with our DFT code for the band gap and the permittivities, and pydefect 0.10.1 for the correction", "known_error": "Only two deep acceptors' levels were checked, which were 0.06 and 0.13 eV deeper than measured; it binds localised holes less deeply than our study in r²SCAN, by up to 2 eV in the widest gaps."}, "notes": ["Charges from +3 to −1 were calculated, in a supercell of 84 atoms whose images lie 9.7 Å apart. There, at one mean-value k-point, away from Γ, VASP relaxed 13 defect structures with PBEsol, and then, with r²SCAN, the best at each charge that the defect held. A relaxation stops, often at its first step in the second functional, once it is predicted to gain under 4 meV more in the first or 8 meV in the second, and that gain is counted. One that runs out of steps may have up to 50 meV left. The size correction (after Kumagai and Oba) uses a static permittivity of 20 to 72 by axis.", "Where Nb has a partly filled d or f shell, its levels are less sure, since its structures and spins are r²SCAN's, and a hybrid too can misplace such a shell.", "This Nb has no valence electron left to give once the defect's charge is −1, so at +1 the further holes are on the host's atoms, some of which may have formed a new bond. Only the nearest neighbours are listed, so longer bonds may be left out.", "The remaining notes are on the crystal's structure and ground state.", "The measured crystal that matches it was made under high pressure, and may be only metastable at normal pressure.", "In a wide-gap oxide of Ti, V, Nb, Ta, Mo or W, the gap in r²SCAN is typically 0 to 15% below the measured edge of absorption, by our tests."], "caution": "Some of these results are doubtful; see the notes after them.", "structure": {"cell": {"a": 9.666, "b": 5.585, "c": 13.778, "beta": 103.15}, "sites": [["Sr", "4e", 0, 0.2405, 0.25], ["Sr", "8f", 0.1036, 0.2517, 0.5629], ["W", "8f", 0.1988, 0.259, 0.844], ["O", "4e", 0, 0.7472, 0.25], ["O", "8f", 0.1163, 0.2061, 0.0906], ["O", "8f", 0.1202, 0.4829, 0.9124], ["O", "8f", 0.158, 0.0075, 0.4061], ["O", "8f", 0.2441, 0.4295, 0.2614]], "relaxed_in": "r²SCAN", "starting_structure": "a measured one from the Crystallography Open Database"}, "values": {"host_band_gap_eV": 4.3, "stable_charges": [2, 1, -1], "transition_levels": [{"charges": "+2/+1", "above_valence_band_eV": 0.66, "below_conduction_band_eV": 3.64}, {"charges": "+1/-1", "above_valence_band_eV": 0.96, "below_conduction_band_eV": 3.34}]}, "ground_state": {"method": "r²SCAN", "program": "our DFT code", "energy_above_hull_meV_per_atom": 17, "magnetic_order": "none"}, "notes_on_the_results": {"notes": ["VASP then ran HSE06 on four of the defect's structures and on the perfect cell, with the atoms held. Those are the states that were stable in r²SCAN or might become so, and the hybrid hasn't tested any other charge. The valence-band top is the perfect cell's highest level, moved by r²SCAN's step from its k-point to the true top, and the gap of 4.3 eV is HSE06's by our DFT code. These values leave out spin–orbit coupling, which narrows the ground state's gap by 0.07 eV.", "As the Fermi level rises through the gap, the defect's charge goes from +2 to +1, then −1. (+2/+1) lies 0.66 eV above the valence-band top and 3.64 eV below the conduction-band bottom. (+1/−1) lies 0.96 eV above the valence-band top and 3.34 eV below the conduction-band bottom. It takes more than one electron at once (negative U), and there the charge 0 lies 0.16 eV higher.", "Counting from the valence-band top, the study from r²SCAN's energies, in the same gap, has (+2/0) unsettled at 0.83 eV; (0/−1) at 0.98 eV. That study's energy at a charge of 0 isn't plain r²SCAN's, whose self-interaction tends to spread a carrier. The trapped hole's energy is taken from its orbital, as calculated in the same structure without that carrier.", "At a charge of −1, it has 6 O at 1.87 to 2.26 Å, where W had 6 O at 1.80 to 2.18 Å. At a charge of +1, it has 6 O at 1.86 to 2.12 Å, where W had 6 O at 1.80 to 2.18 Å, and lies 0.3 Å off the site, and one O atom has moved 0.9 Å off its site. At a charge of +2, with one unpaired electron and 72% of the atoms' spin on two O, it has 6 O at 1.85 to 2.13 Å, where W had 6 O at 1.80 to 2.18 Å, and lies 0.3 Å off the site, and 2 O atoms have moved 0.8 to 1.0 Å off their sites.", "At a charge of +2, HSE06 leaves a force of 2.0 eV/Å, net of any in the perfect cell, on an atom, so that state might gain up to some tenths of an eV by relaxing. With self-interaction taken out, the study in r²SCAN traps a hole 0.98 eV from the valence-band top, at a charge of 0. Methods can differ by half an eV or more on such a carrier, even on one structure.", "In the study in r²SCAN, the last hole at a charge of +2 is bound hardly more deeply, if at all, than one that traps itself in the perfect crystal, which gains 0.78 eV with its self-interaction avoided. So it may belong or pass to the host, and that charge may not be stable. In such a compound of W, HSE06's gap may be too wide as well as too narrow, and the levels' depths err with it."]}, "run_times": {"this_property": ["Our DFT code, r²SCAN single point (28 atoms, 30 k-points): 15 s on 4 vCPUs (Intel Xeon 6975P-C).", "Our DFT code, HSE06 single point with band energies (28 atoms, 15 k-points, bands at 5 k-points): 2.0 min on 16 vCPUs (AMD EPYC).", "Our DFT code, r²SCAN single point with band energies (28 atoms, 54 k-points, bands at 4 k-points): 16 s on 4 vCPUs (AMD EPYC 9R45).", "Our DFT code, r²SCAN DFPT Γ-point phonons, permittivity and Born charges with their ground state (28 atoms, 30 k-points, further k-points of its own for the field's response): 6 s on one H100 GPU.", "Our DFT code, r²SCAN DFPT Γ-point phonons with their ground state (28 atoms, 120 k-points): 3.7 min on 16 vCPUs (Intel Xeon).", "pydefect, finite-size charge corrections, 26 runs: 2 to 6 s each on 4 vCPUs, summing to 87 s.", "Its runs, timed or not, include those on the perfect crystal, and the semilocal search for the defect's structures."]}}